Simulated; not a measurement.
{"formula": "Ni4CuAl3", "space_group": "P4/mmm", "property": "optical response and colour of a metal", "method": {"name": "r²SCAN", "program": "dft", "known_error": "In our tests on 21 metals, its reflectance near 633 nm missed the measured one by 4 percentage points in the median, but by 19 to 28 in copper, TiN and AuAl₂, and in an earlier test by 38 in VN."}, "notes": ["The spectrum is that of independent particles, without local fields or spin–orbit coupling. The free electrons' damping isn't calculated, but taken as 0.1 eV. The transitions between bands are smeared by 0.1 eV, and their lifetimes, which would smooth peaks and dips, are left out.", "A reflectance is a flat surface's at normal incidence, and the colour is that of its mirror reflection in daylight. They and ε are means over polarisations. The film is free-standing and has that mean ε, and the sunlight is AM1.5G. The sphere is far smaller than the wavelength, and a value for a range is a mean over photon energy.", "The lowest plasmon is taken as the first energy at which ε₁ rises through zero with an ε₂ under 2, or under 5 if that zero is sharp. The strongest peak of energy loss can lie far higher. Over 8 eV ε₁ often grazes zero, so the plasmon can be many eV wide, and another zero could have counted. Its energy hasn't been tested against measurement."], "values": {"unscreened_plasma_energy_of_free_electrons_eV": 5.94, "least_unscreened_plasma_energy_over_polarisations_eV": 5.53, "polarisation_of_plasmon_and_onset": "none, as they are those of the mean ε", "lowest_plasmon_eV": 17.61, "interband_onset_eV": null, "reflectance_percent": {"450 nm": 44, "550 nm": 52, "633 nm": 58, "650 nm": 59}, "permittivity_at_633_nm": {"ε1": -5.9, "ε2": 12}, "interband_ε2": {"0.5 eV": 41, "0.75 eV": 28, "1 eV": 23, "1.25 eV": 20, "1.5 eV": 18, "2 eV": 11, "3 eV": 8.0, "5 eV": 10}, "plasmonic_quality_−ε1/ε2_at_633_nm": 0.5, "colour_CIELAB": {"L*": 77, "a*": 3, "b*": 9, "C*": 9}, "sunlight_absorbed_by_an_opaque_piece_percent": 37, "daylight_through_a_10_nm_film_percent": 37, "width_of_hyperbolic_range_eV": 0.0, "absorption_of_a_small_sphere_in_water_um2_per_um3": {"400 to 700 nm": 25, "700 to 1350 nm": 5.7}, "mean_interband_ε2_from_800_to_2500_nm": 25}, "structure": {"cell": {"a": 2.858, "c": 11.262}, "sites": [["Ni", "2g", 0, 0, 0.1234], ["Ni", "2g", 0, 0, 0.3727], ["Cu", "1c", 0.5, 0.5, 0], ["Al", "1d", 0.5, 0.5, 0.5], ["Al", "2h", 0.5, 0.5, 0.2438]], "relaxed_in": "r²SCAN", "starting_structure": "a calculated one from the Alexandria database"}, "ground_state": {"method": "r²SCAN", "program": "dft", "energy_above_hull_meV_per_atom": 25, "magnetic_order": "none"}, "notes_on_the_results": {"notes": ["The free electrons' plasma energy is 5.94 eV (6.1 across c and 5.5 along c). The mean ε₁ first rises through zero at 3.08 eV, but with an ε₂ of 7.9 that is too damped to count as a plasmon. The lowest zero that is sharp, or has little loss, is the plasmon at 17.61 eV.", "Up to 8 eV, the mean ε₂ of the transitions between bands has a local peak of 11 at 4.8 eV. It is already over 1 at 0.3 eV, the lowest energy that is looked at, so no onset is given. A clear window, in which it stays under 1 just above the plasmon, is looked for only where the plasmon lies under 5 eV.", "At 633 nm, depending on the polarisation, it reflects 61% across c and 51% along c, a contrast of 10 points.", "Between 0.5 and 5 eV, a small sphere of it in water absorbs with its most prominent peak at 3.56 eV, where its cross-section for each volume is 42 μm² per μm³ and ε is 0.47 + 6.6i for the polarisation that absorbs most. The sphere's plasmon needs ε₁ near −3.5 and a small ε₂.", "From 2.74 eV to 3.38 eV, ε₁ is negative for one polarisation and positive for another, and that is the widest of several such stretches. But to count as hyperbolic it has to be larger in size than ε₂ in both, and no such range is 0.05 eV wide. Within that stretch it comes nearest at 3.04 eV, where ε is −0.92 + 7.8i across c and 0.93 + 8.3i along c."]}, "run_times": {"this_property": ["r²SCAN single point with independent-particle optics (8 atoms, 676 k-points, 51 empty bands, k·p interpolation between the k-points): 20 min on 4 vCPUs (AMD EPYC)."]}}